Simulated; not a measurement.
{"formula": "Ca5Ga3", "space_group": "I4/mcm", "property": "phonon spectrum", "method": {"name": "harmonic phonons by finite displacements in r²SCAN", "program": "The DFT code for the forces and phonopy 4.13 for the interpolation, with our own scripts for the force constants and sums", "known_error": "In our tests on crystals that r²SCAN makes magnetic metals, the highest optical frequency at Γ, without any longitudinal shift, was typically 4% from the measured one and at worst 19% (12 crystals), but it gave a stable ferromagnet (hcp Co) a large imaginary mode in two programs."}, "notes": ["The force constants are from frozen waves at 4 distinct wavevectors, on a superlattice that is at least 15 Å across. The softest waves were calculated again with more k-points.", "The electrons are smeared by 0.15 eV, which weakens any anomaly that comes from the Fermi surface.", "The sums over the modes are given whether or not the crystal survives to each temperature, and leave out anharmonicity, thermal expansion, the electrons' part and the spins' part.", "The k-points can move a metal's low modes far: in our tests a denser mesh raised one by half in one metal, and made a large imaginary one real in another.", "The spectrum is that of this magnetic state, and weak moments that the real metal lacks could hide an instability.", "An instability that the Fermi surface causes between the calculated wavevectors could be missed, as could a weak one to a uniform strain.", "The Debye temperature is that of a Debye spectrum with the same mean frequency, and can lie far from the usual one, which rests on the sound waves.", "The dispersion's lines are in the reciprocal axes of the conventional cell, and run from Γ up to the wave that doubles the primitive cell. A point with * is interpolated, which is least sure for the lowest branches, and can make a real mode imaginary.", "Wavevectors q are in the reciprocal axes of the conventional cell."], "caution": "The crystal's structure or ground state is in some doubt; see the notes after the results.", "values": {"has_imaginary_modes": false, "highest_frequency_cm-1": 223, "optical_frequencies_at_gamma_cm-1": [62, 75, 75, 76, 87, 88, 88, 91, 91, 94, 94, 103, 103, 106, 106, 109, 119, 120, 120, 122, 122, 124, 130, 130, 136, 137, 141, 141, 143, 146, 146, 148, 161, 165, 167, 168, 179, 179, 180, 180, 182, 182, 182, 220, 223], "frequencies_at_zone_boundary_cm-1": {"q = (0, 0, 1)": [32, 47, 47, 70, 73, 76, 76, 87, 87, 91, 91, 93, 99, 99, 105, 105, 107, 107, 107, 120, 121, 124, 124, 125, 125, 125, 128, 128, 130, 130, 132, 141, 145, 146, 150, 152, 152, 156, 156, 171, 176, 176, 191, 194, 199, 199, 215, 222], "q = (1/2, 0, 1/2)": [48, 48, 57, 57, 66, 66, 86, 86, 89, 89, 91, 91, 96, 96, 102, 102, 107, 107, 110, 110, 114, 114, 123, 123, 129, 129, 133, 133, 136, 136, 140, 140, 144, 144, 153, 153, 166, 166, 172, 172, 174, 174, 186, 186, 193, 193, 220, 220], "q = (1/2, 1/2, 0)": [53, 56, 56, 61, 67, 72, 73, 75, 76, 78, 84, 94, 97, 99, 102, 104, 108, 108, 110, 112, 117, 120, 121, 126, 127, 128, 130, 134, 134, 136, 137, 139, 146, 149, 151, 155, 159, 167, 168, 177, 183, 185, 187, 188, 188, 190, 218, 223]}, "dispersion_cm-1": {"(ζ, 0, 0)": {"ζ = 0": [0, 0, 0, 62, 75, 75, 76, 87, 88, 88, 91, 91, 94, 94, 103, 103, 106, 106, 109, 119, 120, 120, 122, 122, 124, 130, 130, 136, 137, 141, 141, 143, 146, 146, 148, 161, 165, 167, 168, 179, 179, 180, 180, 182, 182, 182, 220, 223], "ζ = 1/2*": [47, 54, 54, 59, 64, 71, 79, 85, 86, 87, 93, 94, 94, 99, 100, 103, 104, 107, 110, 112, 113, 115, 122, 123, 129, 131, 133, 135, 136, 139, 139, 141, 142, 145, 149, 149, 163, 166, 167, 169, 180, 183, 185, 188, 188, 193, 219, 222], "ζ = 1": [32, 47, 47, 70, 73, 76, 76, 87, 87, 91, 91, 93, 99, 99, 105, 105, 107, 107, 107, 120, 121, 124, 124, 125, 125, 125, 128, 128, 130, 130, 132, 141, 145, 146, 150, 152, 152, 156, 156, 171, 176, 176, 191, 194, 199, 199, 215, 222]}, "(ζ, ζ, 0)": {"ζ = 0": [0, 0, 0, 62, 75, 75, 76, 87, 88, 88, 91, 91, 94, 94, 103, 103, 106, 106, 109, 119, 120, 120, 122, 122, 124, 130, 130, 136, 137, 141, 141, 143, 146, 146, 148, 161, 165, 167, 168, 179, 179, 180, 180, 182, 182, 182, 220, 223], "ζ = 1/4*": [30, 41, 56, 65, 66, 66, 72, 84, 86, 87, 90, 94, 97, 100, 100, 101, 102, 102, 111, 114, 117, 120, 122, 123, 127, 130, 130, 134, 136, 137, 141, 143, 146, 148, 153, 158, 163, 166, 167, 175, 181, 182, 183, 184, 186, 189, 220, 222], "ζ = 1/2": [53, 56, 56, 61, 67, 72, 73, 75, 76, 78, 84, 94, 97, 99, 102, 104, 108, 108, 110, 112, 117, 120, 121, 126, 127, 128, 130, 134, 134, 136, 137, 139, 146, 149, 151, 155, 159, 167, 168, 177, 183, 185, 187, 188, 188, 190, 218, 223]}, "(0, 0, ζ)": {"ζ = 0": [0, 0, 0, 62, 75, 75, 76, 87, 88, 88, 91, 91, 94, 94, 103, 103, 106, 106, 109, 119, 120, 120, 122, 122, 124, 130, 130, 136, 137, 141, 141, 143, 146, 146, 148, 161, 165, 167, 168, 179, 179, 180, 180, 182, 182, 182, 220, 223], "ζ = 1/2*": [31, 31, 43, 45, 76, 81, 83, 83, 87, 87, 94, 94, 97, 97, 102, 102, 108, 108, 108, 118, 118, 120, 122, 122, 123, 129, 131, 131, 139, 139, 139, 140, 147, 149, 151, 151, 155, 163, 163, 168, 178, 178, 183, 189, 194, 194, 218, 222], "ζ = 1": [32, 47, 47, 70, 73, 76, 76, 87, 87, 91, 91, 93, 99, 99, 105, 105, 107, 107, 107, 120, 121, 124, 124, 125, 125, 125, 128, 128, 130, 130, 132, 141, 145, 146, 150, 152, 152, 156, 156, 171, 176, 176, 191, 194, 199, 199, 215, 222]}}, "density_of_states": {"bin_width_cm-1": 20, "percent_of_modes": [0, 1, 6, 8, 15, 16, 19, 11, 10, 10, 2, 3]}, "mean_frequency_cm-1": 126, "mean_frequency_by_element_cm-1": {"Ca": 137, "Ga": 109}, "debye_temperature_of_the_mean_frequency_K": 242, "widest_gap_cm-1": 16, "branch_groups": [{"branches": 46, "range_cm-1": [0, 199], "kinetic_energy_percent": {"Ca": 64, "Ga": 36}}, {"branches": 2, "range_cm-1": [215, 223], "kinetic_energy_percent": {"Ga": 81, "Ca": 19}}], "zero_point_energy_meV_per_atom": 23.5, "vibrational_free_energy_meV_per_atom": {"50 K": 23, "100 K": 17, "200 K": -7, "298 K": -42, "600 K": -196, "1000 K": -459}, "vibrational_entropy_J_per_K_mol_atoms": {"50 K": 5.0, "100 K": 15.2, "200 K": 30.1, "298 K": 39.5, "600 K": 56.6, "1000 K": 69.3}, "isochoric_heat_capacity_J_per_K_mol_atoms": {"50 K": 10.1, "100 K": 18.9, "200 K": 23.1, "298 K": 24.1, "600 K": 24.7, "1000 K": 24.9}, "isochoric_specific_heat_at_298_K_J_per_g_K": 0.471, "mean_on_site_force_constant_N_per_m": {"Ca": 48, "Ga": 57}, "rms_displacement_along_one_axis_at_298_K_Å": {"Ca": 0.128, "Ga": 0.122}, "rms_displacement_along_one_axis_at_0_K_Å": {"Ca": 0.059, "Ga": 0.051}, "rms_displacement_by_axis_at_298_K_Å": {"Ca": {"c": 0.135, "perpendicular to c": 0.125}, "Ga": {"c": 0.136, "perpendicular to c": 0.115}}}, "structure": {"cell": {"a": 7.914, "c": 14.886}, "sites": [["Ca", "4c", 0, 0, 0], ["Ca", "16l", 0.1789, 0.6789, 0.1436], ["Ga", "4a", 0, 0, 0.25], ["Ga", "8h", 0.391, 0.891, 0]], "relaxed_in": "r²SCAN", "starting_structure": "a calculated one from the Materials Project"}, "ground_state": {"method": "r²SCAN", "program": "dft", "energy_above_hull_meV_per_atom": 6, "magnetic_order": "ferromagnetic", "kind_of_order_is_decided_in_this_method": false}, "notes_on_the_results": {"notes": ["The zone's boundary is listed only where a wave doubles the cell. The softest mode there has 65% of its kinetic energy on Ca and 35% on Ga. Ca moves furthest.", "The forces are those of its calculated ferromagnetic order at 0 K.", "The remaining notes are on the crystal's structure and ground state.", "The magnetic order is undecided, since the lowest states are too close to rank with confidence. DFT often gives a metal weak moments that the real one lacks, so this one's may not be real."]}, "run_times": {"this_property": ["r²SCAN single point, 37 runs (spin-polarised): from 49 s (16 atoms, 256 k-points) to 17 min (32 atoms, 128 k-points) on 16 vCPUs (AMD EPYC), summing to 6.7 h.", "r²SCAN single point, 4 runs (32 atoms, 300 k-points, spin-polarised): 16 to 20 min each on 32 vCPUs (AMD EPYC), summing to 74 min.", "phonopy, phonon spectrum and thermal properties from given force constants (16 atoms): 2 s on 4 vCPUs (AMD EPYC).", "phonopy, phonon density of states from given force constants (16 atoms): 1 s on 4 vCPUs (AMD EPYC).", "phonopy, phonon dispersion from given force constants (16 atoms): 1 s on 4 vCPUs (AMD EPYC).", "Together these used 146 vCPU-hours."]}}